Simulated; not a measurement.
{"series": "Ions by the loss of X from Sn(dmamp)X, in the gas", "what_changes": "the ligand X", "about": "These values are gathered from the members' own records, and the series may have further members that aren't given here. A pair of members is compared in the methods that have both. The methods disagree on it if two put it in opposite orders, each by more than any stated margin, and it's otherwise too close to tell if one is within that margin. Signs are counted likewise. A percentage is null where the mean size is within the margin. Agreement between methods doesn't show that they're right.", "quantities": [{"quantity": "the threshold at 0 K of dissociative attachment, with the electron on what is lost, in eV", "methods_and_checks": ["A threshold is the least energy that an electron has to bring for the parts at rest, with no barrier or resonance calculated, and a negative one means that the step gives out energy. Single points in PySCF, in a triple-zeta basis with diffuse functions (quadruple zeta for CCSD(T)), on ωB97X-D3(BJ) structures, with a shared spin–orbit shift and, unless the value is vertical, zero-point energy. A member may never have been made. Each ion has the lowest form that any start reached. Other isomers weren't searched for, and may lie lower. Thresholds of attachment aren't checked against measurements."], "members": [{"member": "e⁻ + SnF(dmamp) → Sn(dmamp) + F⁻ (X = F)", "ωB97M-V": 2.2, "PBE0-D3(BJ)": 2.1, "r²SCAN-D4": 2.21, "B2GP-PLYP-D3(BJ)": 2.12}, {"member": "e⁻ + Sn(OH)(dmamp) → Sn(dmamp) + OH⁻ (X = OH, hydroxo)", "ωB97M-V": 2.5, "PBE0-D3(BJ)": 2.43, "r²SCAN-D4": 2.48, "B2GP-PLYP-D3(BJ)": 2.44}, {"member": "e⁻ + Sn(dmamp)2 → Sn(dmamp) + dmamp⁻ (X = dmamp, 1-dimethylamino-2-methyl-2-propoxo)", "ωB97M-V": 2.15, "PBE0-D3(BJ)": 1.99, "r²SCAN-D4": 1.97, "B2GP-PLYP-D3(BJ)": 2.16}], "agreement": {"margin": 0.05, "all methods": {"on_each_member's_sign": {"agree": 3, "disagree": 0}, "on_each_pair's_order": {"agree": 2, "disagree": 0, "too_close_to_tell": 1}}, "PBE0-D3(BJ) against ωB97M-V": {"on_each_member's_sign": {"agree": 3, "disagree": 0}, "on_each_pair's_order": {"agree": 2, "disagree": 0, "too_close_to_tell": 1}, "mean_difference": -0.11, "mean_absolute_difference_as_percent_of_the_mean_size": 4.8, "mean_absolute_difference_in_changes_between_members_as_percent_of_their_mean_size": 25.7}, "r²SCAN-D4 against ωB97M-V": {"on_each_member's_sign": {"agree": 3, "disagree": 0}, "on_each_pair's_order": {"agree": 2, "disagree": 0, "too_close_to_tell": 1}, "mean_difference": -0.0633, "mean_absolute_difference_as_percent_of_the_mean_size": 3.1, "mean_absolute_difference_in_changes_between_members_as_percent_of_their_mean_size": 54.3}, "B2GP-PLYP-D3(BJ) against ωB97M-V": {"on_each_member's_sign": {"agree": 3, "disagree": 0}, "on_each_pair's_order": {"agree": 2, "disagree": 0, "too_close_to_tell": 1}, "mean_difference": -0.0433, "mean_absolute_difference_as_percent_of_the_mean_size": 2.2, "mean_absolute_difference_in_changes_between_members_as_percent_of_their_mean_size": 25.7}}}, {"quantity": "the threshold at 0 K of dissociative ionisation, in eV", "methods_and_checks": ["A threshold is the least energy that an electron has to bring for the parts at rest, with no barrier or resonance calculated, and a negative one means that the step gives out energy. Single points in PySCF, in a triple-zeta basis with diffuse functions (quadruple zeta for CCSD(T)), on ωB97X-D3(BJ) structures, with a shared spin–orbit shift and, unless the value is vertical, zero-point energy. A member may never have been made. Each ion has the lowest form that any start reached. Other isomers weren't searched for, and may lie lower. The check that follows covers only the members that are marked as within it. On 16 measured thresholds of dissociative ionisation (of halomethanes, three hydrides and three carbonyls), ωB97M-V is off by a mean of 0.25 eV (2.1%), which passes the limit of 3% that was set beforehand, as do its trends."], "members": [{"member": "e⁻ + SnF(dmamp) → Sn(dmamp)⁺ + F + 2 e⁻ (X = F)", "ωB97M-V": 10.86, "PBE0-D3(BJ)": 10.66, "r²SCAN-D4": 10.88, "B2GP-PLYP-D3(BJ)": 10.71}, {"member": "e⁻ + Sn(OH)(dmamp) → Sn(dmamp)⁺ + OH + 2 e⁻ (X = OH, hydroxo)", "ωB97M-V": 9.53, "PBE0-D3(BJ)": 9.35, "r²SCAN-D4": 9.47, "B2GP-PLYP-D3(BJ)": 9.41}, {"member": "e⁻ + Sn(dmamp)2 → Sn(dmamp)⁺ + dmamp + 2 e⁻ (X = dmamp, 1-dimethylamino-2-methyl-2-propoxo)", "ωB97M-V": 9.41, "PBE0-D3(BJ)": 9.07, "r²SCAN-D4": 9.03, "B2GP-PLYP-D3(BJ)": 9.43}], "agreement": {"margin": 0.05, "all methods": {"on_each_member's_sign": {"agree": 3, "disagree": 0}, "on_each_pair's_order": {"agree": 2, "disagree": 0, "too_close_to_tell": 1}}, "PBE0-D3(BJ) against ωB97M-V": {"on_each_member's_sign": {"agree": 3, "disagree": 0}, "on_each_pair's_order": {"agree": 3, "disagree": 0}, "mean_difference": -0.24, "mean_absolute_difference_as_percent_of_the_mean_size": 2.4, "mean_absolute_difference_in_changes_between_members_as_percent_of_their_mean_size": 11.0}, "r²SCAN-D4 against ωB97M-V": {"on_each_member's_sign": {"agree": 3, "disagree": 0}, "on_each_pair's_order": {"agree": 3, "disagree": 0}, "mean_difference": -0.14, "mean_absolute_difference_as_percent_of_the_mean_size": 1.5, "mean_absolute_difference_in_changes_between_members_as_percent_of_their_mean_size": 27.6}, "B2GP-PLYP-D3(BJ) against ωB97M-V": {"on_each_member's_sign": {"agree": 3, "disagree": 0}, "on_each_pair's_order": {"agree": 2, "disagree": 0, "too_close_to_tell": 1}, "mean_difference": -0.0833, "mean_absolute_difference_as_percent_of_the_mean_size": 1.0, "mean_absolute_difference_in_changes_between_members_as_percent_of_their_mean_size": 11.7}}}, {"quantity": "the threshold at 0 K of dissociative attachment, with the electron on what remains, in eV", "methods_and_checks": ["A threshold is the least energy that an electron has to bring for the parts at rest, with no barrier or resonance calculated, and a negative one means that the step gives out energy. Single points in PySCF, in a triple-zeta basis with diffuse functions (quadruple zeta for CCSD(T)), on ωB97X-D3(BJ) structures, with a shared spin–orbit shift and, unless the value is vertical, zero-point energy. A member may never have been made. Each ion has the lowest form that any start reached. Other isomers weren't searched for, and may lie lower. Thresholds of attachment aren't checked against measurements."], "members": [{"member": "e⁻ + SnF(dmamp) → Sn(dmamp)⁻ (rearranged) + F (X = F)", "note": "Sn(dmamp)⁻ has 1 stretched or broken Sn–N bond (5.06 Å). So this value isn't comparable with an intact ion's.", "ωB97M-V": 5.11, "PBE0-D3(BJ)": 4.85, "r²SCAN-D4": 4.94, "B2GP-PLYP-D3(BJ)": 5.14}, {"member": "e⁻ + Sn(OH)(dmamp) → Sn(dmamp)⁻ (rearranged) + OH (X = OH, hydroxo)", "note": "Sn(dmamp)⁻ has 1 stretched or broken Sn–N bond (5.06 Å). So this value isn't comparable with an intact ion's.", "ωB97M-V": 3.78, "PBE0-D3(BJ)": 3.53, "r²SCAN-D4": 3.54, "B2GP-PLYP-D3(BJ)": 3.84}, {"member": "e⁻ + Sn(dmamp)2 → Sn(dmamp)⁻ (rearranged) + dmamp (X = dmamp, 1-dimethylamino-2-methyl-2-propoxo)", "note": "Sn(dmamp)⁻ has 1 stretched or broken Sn–N bond (5.06 Å). So this value isn't comparable with an intact ion's.", "ωB97M-V": 3.67, "PBE0-D3(BJ)": 3.25, "r²SCAN-D4": 3.1, "B2GP-PLYP-D3(BJ)": 3.86}], "agreement": {"margin": 0.05, "all methods": {"on_each_member's_sign": {"agree": 3, "disagree": 0}, "on_each_pair's_order": {"agree": 2, "disagree": 0, "too_close_to_tell": 1}}, "PBE0-D3(BJ) against ωB97M-V": {"on_each_member's_sign": {"agree": 3, "disagree": 0}, "on_each_pair's_order": {"agree": 3, "disagree": 0}, "mean_difference": -0.31, "mean_absolute_difference_as_percent_of_the_mean_size": 7.4, "mean_absolute_difference_in_changes_between_members_as_percent_of_their_mean_size": 11.8}, "r²SCAN-D4 against ωB97M-V": {"on_each_member's_sign": {"agree": 3, "disagree": 0}, "on_each_pair's_order": {"agree": 3, "disagree": 0}, "mean_difference": -0.327, "mean_absolute_difference_as_percent_of_the_mean_size": 7.8, "mean_absolute_difference_in_changes_between_members_as_percent_of_their_mean_size": 27.8}, "B2GP-PLYP-D3(BJ) against ωB97M-V": {"on_each_member's_sign": {"agree": 3, "disagree": 0}, "on_each_pair's_order": {"agree": 2, "disagree": 0, "too_close_to_tell": 1}, "mean_difference": 0.0933, "mean_absolute_difference_as_percent_of_the_mean_size": 2.2, "mean_absolute_difference_in_changes_between_members_as_percent_of_their_mean_size": 11.1}}}]}